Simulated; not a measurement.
{"material": "PdGe on GaN(0001)", "family": "contacts to nitride semiconductors", "design": {"semiconductor": "GaN", "face": "(0001)", "contact": "PdGe"}, "name": "PdGe on GaN(0001)", "semiconductor": "GaN", "semiconductor_face": "(0001)", "contact": "PdGe", "contact_structure": "MnP type", "contact_space_group": "Pnma", "spin": "none, so any magnetic order is left out", "terminating_element": null, "segregated_element": null, "method": "Periodic cells of alternating semiconductor and contact, each with two interfaces and its own orientation of the contact, which takes the strain. The learned potential PET-MAD chose each cell's endings and arrangement. Our DFT code then relaxed all but the semiconductor's middle in r²SCAN (PAW, 480 eV). A barrier joins r²SCAN's Fermi level to the bulk's HSE06 band edges through the electrostatic potential in that middle, with spin–orbit coupling in the valence edge. It is the named face's, and the interface energy is the mean of that face's and the opposite one's. The interface energy is against the bulk semiconductor and the strained contact, whose strain energy is the learned potential's, at the chemical potentials given, which are in the middle of any range that is left free, and against the pure element for any added atoms. That with no reservoir has each cell at the potentials that favour it least, of those that the two crystals allow. A relaxation has settled once its forces are under 0.12 eV/Å and the next step promises under 0.03 eV, or once they are under 0.35 eV/Å and two steps have gained under 0.03 eV.", "check_against_measurements": {"summary": "This method failed its comparison with measurements on such contacts. Against published electron barriers of 13 contacts on GaN and AlN, it was 1.16 eV off (root mean square), though studies of n-type and p-type layers differ by more than that among themselves. Within one study, the difference between two contacts was 1.00 eV off, which is worse than the 0.42 eV of predicting none. AlGaN₂, BN, most compounds and interface energies are unchecked. That comparison came before the search was made to favour stoichiometric faces, and a rerun of most of its cases was still worse than predicting none. The calculated gaps of GaN and AlN are 3.15 and 5.61 eV, against a measured 3.43 (Liu et al., MRS Proceedings) and 6.02 (Physical Review B 82, 075208, 2010). So these values are this method's, and aren't known to be a real contact's.", "properties": {}}, "notes": ["on this polar face the barrier is rough, as the potential's slope in the semiconductor's middle is followed in a straight line to the face", "every interface is clean and at 0 K; the search lets the outer 3 to 4 Å of each crystal mix, which for a reactive metal can take up most or all of the contact, as that may be only 11 Å thick", "the search is short and can miss the lowest arrangement, and the barriers have no image lowering or band bending", "the k-mesh is shifted to leave out the zone's centre, so states at a band's very edge aren't sampled; a negative barrier means that the Fermi level lies in the band, and its size is rough", "VASP supplied the band edges' small steps from the k-mesh to the true extrema, and the spin–orbit shift", "in choosing the cells, any more or less N than a stoichiometric face has was priced at whichever end of the semiconductor's range of chemical potentials favours it least", "the search could add or remove outer atoms, so the element that meets the contact needn't be the one that usually ends this face"], "electron_barrier_eV": 1.15, "hole_barrier_eV": 2.0, "hse06_band_gap_eV": 3.15, "interface_energy_J_per_m2": 1.47, "interface_energy_with_no_reservoir_J_per_m2": 1.67, "values_are": "means over the cells", "cells_without_a_result": 0, "barrier_standard_error_eV": 0.19, "barrier_standard_error_is": "from the 0.27 eV by which such a contact's cells usually scatter", "chemical_potentials_against_the_elements_eV": {"Ga": -0.65, "N": -0.65, "Pd": -0.42, "Ge": -0.42}, "cells": [{"contact_face": "(010)", "contact_strains_percent": [1.5, -4.4], "area_angstrom2": 35.2, "formula": "Ga36Ge16N36Pd16", "electron_barrier_eV": 1.19, "hole_barrier_eV": 1.96, "interface_energy_J_per_m2": 1.29, "rough_electron_barrier_at_the_opposite_face_eV": 1.43, "k_mesh": [6, 4, 1], "largest_force_eV_per_angstrom": 0.089, "relaxation_settled": true, "thickest_mixed_layer_angstrom": 0.0, "contact_atoms": 32, "contact_atoms_over_3.6_angstrom_from_the_semiconductors": 24, "structure_from_the_learned_potential": {"lattice_angstrom": [[0.0, 5.523, 0.0], [-6.377, 0.0, 0.0], [-1.583, 0.604, 38.387]], "species": ["Ge", "Ge", "Pd", "Pd", "Pd", "Pd", "Ge", "Ge", "N", "N", "N", "N", "Ga", "Ga", "Ga", "Ga", "N", "N", "N", "N", "Ga", "Ga", "Ga", "Ga", "N", "N", "N", "N", "Ga", "Ga", "Ga", "Ga", "N", "N", "N", "N", "Ga", "Ga", "Ga", "Ga", "N", "N", "N", "N", "Ga", "Ga", "Ga", "Ga", "N", "N", "N", "N", "Ga", "Ga", "Ga", "Ga", "N", "N", "N", "N", "Ga", "Ga", "Ga", "Ga", "N", "N", "N", "N", "Ga", "Ga", "Ga", "Ga", "N", "N", "N", "N", "Ga", "Ga", "Ga", "Ga", "Ge", "Ge", "Pd", "Pd", "Pd", "Pd", "Ge", "Ge", "Pd", "Pd", "Ge", "Ge", "Ge", "Ge", "Pd", "Pd", "Pd", "Pd", "Ge", "Ge", "Ge", "Ge", "Pd", "Pd"], "cartesian_positions_angstrom": [[-3.481, 4.467, -14.432], [-1.295, 1.707, -14.43], [-5.91, 3.511, -14.321], [-5.241, 0.751, -14.321], [-2.049, 3.351, -12.759], [-2.727, 0.588, -12.758], [-0.376, 5.224, -12.595], [-4.398, 2.462, -12.592], [-0.003, 5.496, -10.734], [-4.771, 2.735, -10.733], [-3.174, 0.026, -10.631], [-1.6, 2.788, -10.634], [-0.027, 1.853, -10.11], [-4.747, 4.614, -10.11], [-3.146, 1.832, -9.994], [-1.627, 4.593, -9.994], [-6.369, 1.834, -8.139], [-4.786, 4.595, -8.139], [-3.19, 1.849, -8.057], [-1.587, 4.61, -8.057], [-3.197, 5.52, -7.454], [-1.58, 2.759, -7.453], [-4.791, 2.766, -7.464], [-6.363, 0.005, -7.464], [-3.192, -0.004, -5.505], [-4.786, 2.765, -5.513], [0.006, 0.004, -5.513], [-1.588, 2.758, -5.505], [-4.783, 4.602, -4.864], [0.004, 1.841, -4.864], [-1.591, 4.603, -4.871], [-3.188, 1.841, -4.871], [-4.783, 4.602, -2.917], [0.0, 1.841, -2.917], [-1.594, 4.602, -2.917], [-3.188, 1.841, -2.917], [-3.188, 0.0, -2.277], [-4.783, 2.761, -2.277], [0.0, 0.0, -2.277], [-1.594, 2.761, -2.277], [-3.188, 0.0, -0.32], [-4.783, 2.761, -0.32], [0.0, 0.0, -0.32], [-1.594, 2.761, -0.32], [-4.783, 4.602, 0.32], [0.0, 1.841, 0.32], [-1.594, 4.602, 0.32], [-3.188, 1.841, 0.32], [-4.783, 4.602, 2.277], [0.0, 1.841, 2.277], [-1.594, 4.602, 2.277], [-3.188, 1.841, 2.277], [-3.188, 0.0, 2.917], [-4.783, 2.761, 2.917], [0.0, 0.0, 2.917], [-1.594, 2.761, 2.917], [-3.19, 0.0, 4.876], [-4.783, 2.761, 4.876], [0.001, -0.002, 4.876], [-1.598, 2.759, 4.876], [-4.781, 4.601, 5.509], [-0.001, 1.841, 5.499], [-1.595, 4.602, 5.499], [-3.192, 1.84, 5.508], [-0.004, 1.84, 7.458], [-1.595, 4.602, 7.457], [-3.198, 1.838, 7.476], [-4.779, 4.599, 7.476], [-1.596, 2.763, 8.083], [-6.381, 0.002, 8.083], [-3.179, 5.519, 8.098], [-4.797, 2.757, 8.098], [-1.604, 2.762, 10.035], [-6.376, 0.0, 10.036], [-3.164, 5.516, 10.08], [-4.816, 2.755, 10.08], [-3.208, 1.842, 10.677], [-4.772, 4.604, 10.679], [-0.036, 1.83, 10.734], [-1.568, 4.59, 10.735], [-2.811, 2.318, 13.074], [-5.135, 5.077, 13.083], [-1.154, 4.158, 13.249], [-0.419, 1.398, 13.251], [-3.608, 3.986, 14.889], [-4.336, 1.226, 14.888], [-1.958, 0.308, 14.866], [-5.986, 3.07, 14.865], [-1.154, 4.088, 16.645], [-0.411, 1.327, 16.645], [-2.897, 2.309, 16.72], [-5.046, 5.069, 16.722], [-6.088, 3.043, 18.487], [-1.854, 0.282, 18.488], [-3.59, 4.032, 18.54], [-4.351, 1.271, 18.54], [-1.151, 4.088, 20.326], [-0.412, 1.327, 20.326], [-2.876, 2.301, 20.354], [-5.065, 5.061, 20.355], [-6.104, 3.054, 22.175], [-1.836, 0.293, 22.174], [-3.573, 4.042, 22.15], [-4.366, 1.28, 22.151]]}, "structure_relaxed_in_r2scan": {"lattice_angstrom": [[0.0, 5.523, 0.0], [-6.377, 0.0, 0.0], [-1.583, 0.6, 38.368]], "species": ["Ge", "Ge", "Pd", "Pd", "Pd", "Pd", "Ge", "Ge", "N", "N", "N", "N", "Ga", "Ga", "Ga", "Ga", "N", "N", "N", "N", "Ga", "Ga", "Ga", "Ga", "N", "N", "N", "N", "Ga", "Ga", "Ga", "Ga", "N", "N", "N", "N", "Ga", "Ga", "Ga", "Ga", "N", "N", "N", "N", "Ga", "Ga", "Ga", "Ga", "N", "N", "N", "N", "Ga", "Ga", "Ga", "Ga", "N", "N", "N", "N", "Ga", "Ga", "Ga", "Ga", "N", "N", "N", "N", "Ga", "Ga", "Ga", "Ga", "N", "N", "N", "N", "Ga", "Ga", "Ga", "Ga", "Ge", "Ge", "Pd", "Pd", "Pd", "Pd", "Ge", "Ge", "Pd", "Pd", "Ge", "Ge", "Ge", "Ge", "Pd", "Pd", "Pd", "Pd", "Ge", "Ge", "Ge", "Ge", "Pd", "Pd"], "cartesian_positions_angstrom": [[-3.472, 4.475, -14.455], [-1.309, 1.714, -14.455], [-5.897, 3.512, -14.31], [-5.26, 0.751, -14.31], [-2.077, 3.342, -12.758], [-2.704, 0.581, -12.758], [-0.388, 5.206, -12.592], [-4.393, 2.445, -12.592], [-0.008, 5.496, -10.742], [-4.772, 2.734, -10.742], [-3.168, 0.029, -10.627], [-1.613, 2.79, -10.628], [-0.035, 1.856, -10.118], [-4.746, 4.618, -10.118], [-3.152, 1.833, -9.992], [-1.629, 4.594, -9.992], [-6.371, 1.833, -8.142], [-4.787, 4.595, -8.142], [-3.194, 1.848, -8.054], [-1.587, 4.61, -8.054], [-3.2, 5.518, -7.457], [-1.581, 2.756, -7.457], [-4.795, 2.766, -7.466], [-6.363, 0.004, -7.466], [-3.193, -0.003, -5.504], [-4.788, 2.766, -5.512], [0.006, 0.005, -5.512], [-1.588, 2.759, -5.504], [-4.784, 4.603, -4.866], [0.002, 1.842, -4.866], [-1.592, 4.604, -4.875], [-3.19, 1.843, -4.875], [-4.783, 4.602, -2.917], [0.0, 1.841, -2.917], [-1.594, 4.602, -2.917], [-3.188, 1.841, -2.917], [-3.188, 0.0, -2.277], [-4.783, 2.761, -2.277], [0.0, 0.0, -2.277], [-1.594, 2.761, -2.277], [-3.188, 0.0, -0.32], [-4.783, 2.761, -0.32], [0.0, 0.0, -0.32], [-1.594, 2.761, -0.32], [-4.783, 4.602, 0.32], [0.0, 1.841, 0.32], [-1.594, 4.602, 0.32], [-3.188, 1.841, 0.32], [-4.783, 4.602, 2.277], [0.0, 1.841, 2.277], [-1.594, 4.602, 2.277], [-3.188, 1.841, 2.277], [-3.188, 0.0, 2.917], [-4.783, 2.761, 2.917], [0.0, 0.0, 2.917], [-1.594, 2.761, 2.917], [-3.189, 0.0, 4.874], [-4.782, 2.762, 4.874], [0.003, -0.002, 4.874], [-1.597, 2.759, 4.874], [-4.779, 4.601, 5.511], [0.0, 1.841, 5.5], [-1.594, 4.602, 5.5], [-3.191, 1.84, 5.511], [-0.002, 1.839, 7.453], [-1.591, 4.6, 7.453], [-3.195, 1.836, 7.474], [-4.775, 4.598, 7.475], [-1.592, 2.762, 8.088], [-6.378, 0.0, 8.089], [-3.174, 5.515, 8.106], [-4.795, 2.754, 8.106], [-1.597, 2.764, 10.034], [-6.37, 0.003, 10.035], [-3.155, 5.514, 10.08], [-4.813, 2.752, 10.08], [-3.201, 1.842, 10.69], [-4.767, 4.604, 10.691], [-0.034, 1.832, 10.75], [-1.556, 4.593, 10.75], [-2.801, 2.293, 13.066], [-5.153, 5.055, 13.069], [-1.161, 4.14, 13.264], [-0.416, 1.379, 13.266], [-3.651, 3.984, 14.867], [-4.3, 1.224, 14.866], [-1.974, 0.293, 14.873], [-5.977, 3.056, 14.872], [-1.155, 4.092, 16.604], [-0.418, 1.33, 16.603], [-2.907, 2.309, 16.759], [-5.042, 5.071, 16.76], [-6.1, 3.036, 18.461], [-1.848, 0.276, 18.462], [-3.589, 4.036, 18.562], [-4.359, 1.274, 18.562], [-1.147, 4.095, 20.308], [-0.423, 1.333, 20.308], [-2.869, 2.304, 20.346], [-5.078, 5.065, 20.346], [-6.104, 3.052, 22.137], [-1.842, 0.291, 22.138], [-3.578, 4.032, 22.117], [-4.369, 1.271, 22.117]]}}, {"contact_face": "(100)", "contact_strains_percent": [3.5, 1.5], "area_angstrom2": 70.4, "formula": "Ga72Ge30N72Pd38", "electron_barrier_eV": 1.11, "hole_barrier_eV": 2.04, "interface_energy_J_per_m2": 1.66, "rough_electron_barrier_at_the_opposite_face_eV": 2.23, "k_mesh": [4, 2, 1], "largest_force_eV_per_angstrom": 0.096, "relaxation_settled": true, "thickest_mixed_layer_angstrom": 0.0, "contact_atoms": 68, "contact_atoms_over_3.6_angstrom_from_the_semiconductors": 49, "structure_from_the_learned_potential": {"lattice_angstrom": [[6.377, 0.0, 0.0], [0.0, 11.045, 0.0], [1.433, -4.756, 39.64]], "species": ["Pd", "Pd", "Pd", "Pd", "Pd", "Pd", "Ge", "Ge", "Ge", "Ge", "Pd", "Pd", "Pd", "Pd", "Pd", "Ge", "Pd", "Ge", "N", "N", "N", "N", "N", "N", "N", "N", "Ga", "Ga", "Ga", "Ga", "Ga", "Ga", "Ga", "Ga", "N", "N", "N", "N", "N", "N", "N", "N", "Ga", "Ga", "Ga", "Ga", "Ga", "Ga", "Ga", "Ga", "N", "N", "N", "N", "N", "N", "N", "N", "Ga", "Ga", "Ga", "Ga", "Ga", "Ga", "Ga", "Ga", "N", "N", "N", "N", "N", "N", "N", "N", "Ga", "Ga", "Ga", "Ga", "Ga", "Ga", "Ga", "Ga", "N", "N", "N", "N", "N", "N", "N", "N", "Ga", "Ga", "Ga", "Ga", "Ga", "Ga", "Ga", "Ga", "N", "N", "N", "N", "N", "N", "N", "N", "Ga", "Ga", "Ga", "Ga", "Ga", "Ga", "Ga", "Ga", "N", "N", "N", "N", "N", "N", "N", "N", "Ga", "Ga", "Ga", "Ga", "Ga", "Ga", "Ga", "Ga", "N", "N", "N", "N", "N", "N", "N", "N", "Ga", "Ga", "Ga", "Ga", "Ga", "Ga", "Ga", "Ga", "N", "N", "N", "N", "N", "N", "N", "N", "Ga", "Ga", "Ga", "Ga", "Ga", "Ga", "Ga", "Ga", "Pd", "Pd", "Pd", "Pd", "Pd", "Pd", "Pd", "Pd", "Ge", "Ge", "Ge", "Ge", "Ge", "Ge", "Pd", "Pd", "Pd", "Pd", "Pd", "Pd", "Ge", "Ge", "Ge", "Ge", "Ge", "Ge", "Pd", "Pd", "Pd", "Pd", "Pd", "Pd", "Ge", "Ge", "Ge", "Ge", "Ge", "Ge", "Pd", "Pd", "Pd", "Pd", "Pd", "Pd", "Ge", "Ge", "Ge", "Ge", "Ge", "Ge"], "cartesian_positions_angstrom": [[3.444, 10.242, -15.576], [3.438, 6.356, -15.563], [0.99, 8.287, -15.498], [3.456, 2.773, -15.51], [0.856, 0.973, -15.469], [0.855, 4.563, -15.465], [4.836, 4.568, -14.449], [4.837, 0.977, -14.447], [1.62, 10.18, -13.893], [1.614, 6.395, -13.873], [4.234, 2.774, -12.797], [3.681, 10.653, -12.752], [3.688, 5.926, -12.742], [0.148, 0.637, -12.734], [0.151, 4.863, -12.729], [1.633, 2.755, -12.63], [0.864, 8.297, -12.657], [4.711, 8.29, -12.587], [1.612, 2.76, -10.695], [4.769, 8.285, -10.666], [4.746, 2.766, -10.686], [3.225, 11.001, -10.664], [3.23, 5.565, -10.66], [0.029, 0.046, -10.655], [0.021, 5.47, -10.652], [1.533, 8.285, -10.615], [1.604, 10.134, -10.085], [1.647, 4.631, -10.069], [3.208, 1.793, -10.066], [4.785, 4.593, -10.06], [6.344, 1.872, -10.056], [3.136, 7.379, -10.045], [4.829, 10.151, -10.04], [6.366, 7.304, -10.038], [3.186, 1.83, -8.1], [1.613, 4.6, -8.1], [6.376, 1.859, -8.094], [1.598, 10.13, -8.096], [4.802, 10.122, -8.083], [6.362, 7.348, -8.08], [4.784, 4.598, -8.084], [3.181, 7.376, -8.083], [1.58, 8.292, -7.469], [3.193, 11.037, -7.466], [0.015, 0.011, -7.466], [0.006, 5.506, -7.463], [3.198, 5.529, -7.463], [4.775, 2.762, -7.462], [1.602, 2.763, -7.466], [4.779, 8.283, -7.454], [0.004, 0.004, -5.506], [3.191, 11.043, -5.507], [1.597, 2.761, -5.509], [6.381, 5.518, -5.506], [4.781, 2.76, -5.505], [3.191, 5.525, -5.505], [1.59, 8.284, -5.508], [4.782, 8.284, -5.501], [4.787, 10.127, -4.872], [1.596, 10.124, -4.873], [6.378, 1.843, -4.872], [4.784, 4.602, -4.872], [3.19, 1.838, -4.872], [1.598, 4.602, -4.871], [6.377, 7.361, -4.872], [3.186, 7.366, -4.872], [4.783, 10.125, -2.917], [1.594, 10.125, -2.917], [6.377, 1.841, -2.917], [4.783, 4.602, -2.917], [3.188, 1.841, -2.917], [1.594, 4.602, -2.917], [6.377, 7.363, -2.917], [3.188, 7.363, -2.917], [0.0, 0.0, -2.277], [3.188, 11.045, -2.277], [1.594, 2.761, -2.277], [6.377, 5.522, -2.277], [4.783, 2.761, -2.277], [3.188, 5.522, -2.277], [1.594, 8.284, -2.277], [4.783, 8.284, -2.277], [0.0, 0.0, -0.32], [3.188, 11.045, -0.32], [1.594, 2.761, -0.32], [6.377, 5.522, -0.32], [4.783, 2.761, -0.32], [3.188, 5.522, -0.32], [1.594, 8.284, -0.32], [4.783, 8.284, -0.32], [4.783, 10.125, 0.32], [1.594, 10.125, 0.32], [6.377, 1.841, 0.32], [4.783, 4.602, 0.32], [3.188, 1.841, 0.32], [1.594, 4.602, 0.32], [6.377, 7.363, 0.32], [3.188, 7.363, 0.32], [4.783, 10.125, 2.277], [1.594, 10.125, 2.277], [6.377, 1.841, 2.277], [4.783, 4.602, 2.277], [3.188, 1.841, 2.277], [1.594, 4.602, 2.277], [6.377, 7.363, 2.277], [3.188, 7.363, 2.277], [0.0, 0.0, 2.917], [3.188, 11.045, 2.917], [1.594, 2.761, 2.917], [6.377, 5.522, 2.917], [4.783, 2.761, 2.917], [3.188, 5.522, 2.917], [1.594, 8.284, 2.917], [4.783, 8.284, 2.917], [-0.004, 0.001, 4.874], [3.182, 11.045, 4.878], [1.591, 2.761, 4.876], [6.377, 5.523, 4.874], [4.784, 2.761, 4.878], [3.188, 5.52, 4.878], [1.59, 8.286, 4.873], [4.783, 8.285, 4.878], [4.78, 10.129, 5.503], [1.586, 10.125, 5.506], [6.377, 1.838, 5.509], [4.788, 4.602, 5.506], [3.186, 1.844, 5.501], [1.59, 4.601, 5.505], [6.379, 7.361, 5.505], [3.184, 7.366, 5.495], [3.18, 7.371, 7.452], [1.586, 4.6, 7.468], [1.576, 10.124, 7.47], [3.184, 1.847, 7.463], [4.795, 4.602, 7.471], [0.002, 1.832, 7.474], [4.772, 10.132, 7.467], [0.003, 7.359, 7.473], [4.778, 8.284, 8.057], [3.189, 5.527, 8.06], [3.167, 0.007, 8.073], [4.785, 2.755, 8.086], [0.005, 5.525, 8.116], [1.592, 2.761, 8.1], [1.593, 8.288, 8.104], [6.366, -0.002, 8.117], [3.196, 5.532, 9.998], [4.776, 8.287, 10.021], [3.134, 0.013, 10.034], [4.797, 2.75, 10.053], [1.593, 2.765, 10.071], [1.596, 8.282, 10.079], [6.341, 11.03, 10.096], [0.012, 5.532, 10.129], [4.723, 10.131, 10.685], [4.75, 4.587, 10.689], [-0.01, 7.393, 10.716], [1.636, 4.622, 10.722], [3.206, 7.345, 10.723], [3.181, 1.849, 10.759], [0.014, 1.827, 10.759], [1.563, 10.122, 10.787], [4.743, 8.48, 12.791], [3.248, 10.907, 12.822], [4.727, 2.259, 12.888], [2.424, 3.86, 12.986], [4.773, 5.4, 13.048], [2.383, 6.924, 13.068], [0.997, 1.44, 13.167], [0.984, 9.366, 13.192], [5.574, 10.932, 13.661], [0.097, 3.797, 13.729], [6.409, 7.037, 13.869], [3.075, 8.968, 14.547], [3.07, 1.778, 14.638], [3.077, 5.365, 14.87], [5.512, 9.115, 15.643], [5.513, 1.648, 15.682], [1.708, 10.912, 15.689], [5.564, 5.386, 15.804], [1.577, 3.505, 15.8], [1.606, 7.262, 15.829], [4.092, 10.904, 16.734], [4.148, 3.506, 16.794], [4.143, 7.26, 16.798], [0.909, 9.12, 17.458], [0.914, 1.654, 17.464], [0.957, 5.365, 17.538], [4.833, 9.103, 18.517], [4.839, 1.668, 18.53], [4.837, 5.376, 18.558], [2.378, 10.915, 18.553], [2.378, 3.492, 18.568], [2.363, 7.256, 18.573], [6.288, 10.905, 19.591], [6.279, 3.525, 19.616], [6.268, 7.235, 19.585], [3.05, 9.068, 20.304], [3.106, 1.698, 20.334], [3.084, 5.367, 20.31], [5.535, 9.065, 21.32], [5.561, 1.673, 21.339], [5.554, 5.408, 21.332], [1.632, 10.959, 21.385], [1.683, 3.534, 21.38], [1.63, 7.162, 21.382], [4.082, 10.866, 22.431], [4.211, 3.539, 22.462], [4.081, 7.259, 22.42], [0.934, 9.058, 23.067], [0.904, 1.745, 23.203], [0.907, 5.322, 23.189]]}, "structure_relaxed_in_r2scan": {"lattice_angstrom": [[6.377, 0.0, 0.0], [0.0, 11.045, 0.0], [1.422, -4.751, 39.635]], "species": ["Pd", "Pd", "Pd", "Pd", "Pd", "Pd", "Ge", "Ge", "Ge", "Ge", "Pd", "Pd", "Pd", "Pd", "Pd", "Ge", "Pd", "Ge", "N", "N", "N", "N", "N", "N", "N", "N", "Ga", "Ga", "Ga", "Ga", "Ga", "Ga", "Ga", "Ga", "N", "N", "N", "N", "N", "N", "N", "N", "Ga", "Ga", "Ga", "Ga", "Ga", "Ga", "Ga", "Ga", "N", "N", "N", "N", "N", "N", "N", "N", "Ga", "Ga", "Ga", "Ga", "Ga", "Ga", "Ga", "Ga", "N", "N", "N", "N", "N", "N", "N", "N", "Ga", "Ga", "Ga", "Ga", "Ga", "Ga", "Ga", "Ga", "N", "N", "N", "N", "N", "N", "N", "N", "Ga", "Ga", "Ga", "Ga", "Ga", "Ga", "Ga", "Ga", "N", "N", "N", "N", "N", "N", "N", "N", "Ga", "Ga", "Ga", "Ga", "Ga", "Ga", "Ga", "Ga", "N", "N", "N", "N", "N", "N", "N", "N", "Ga", "Ga", "Ga", "Ga", "Ga", "Ga", "Ga", "Ga", "N", "N", "N", "N", "N", "N", "N", "N", "Ga", "Ga", "Ga", "Ga", "Ga", "Ga", "Ga", "Ga", "N", "N", "N", "N", "N", "N", "N", "N", "Ga", "Ga", "Ga", "Ga", "Ga", "Ga", "Ga", "Ga", "Pd", "Pd", "Pd", "Pd", "Pd", "Pd", "Pd", "Pd", "Ge", "Ge", "Ge", "Ge", "Ge", "Ge", "Pd", "Pd", "Pd", "Pd", "Pd", "Pd", "Ge", "Ge", "Ge", "Ge", "Ge", "Ge", "Pd", "Pd", "Pd", "Pd", "Pd", "Pd", "Ge", "Ge", "Ge", "Ge", "Ge", "Ge", "Pd", "Pd", "Pd", "Pd", "Pd", "Pd", "Ge", "Ge", "Ge", "Ge", "Ge", "Ge"], "cartesian_positions_angstrom": [[3.439, 10.237, -15.563], [3.427, 6.336, -15.554], [1.046, 8.284, -15.513], [3.422, 2.774, -15.479], [0.852, 1.007, -15.459], [0.858, 4.532, -15.445], [4.848, 4.578, -14.471], [4.843, 0.963, -14.472], [1.605, 10.177, -13.937], [1.6, 6.402, -13.908], [4.271, 2.767, -12.791], [3.644, 10.736, -12.742], [3.647, 5.844, -12.732], [0.124, 0.598, -12.723], [0.119, 4.923, -12.71], [1.611, 2.761, -12.639], [0.92, 8.298, -12.652], [4.695, 8.288, -12.594], [1.615, 2.762, -10.713], [4.769, 8.283, -10.679], [4.761, 2.765, -10.681], [3.212, 11.007, -10.659], [3.219, 5.556, -10.652], [0.015, 0.039, -10.649], [0.012, 5.478, -10.636], [1.542, 8.285, -10.612], [1.595, 10.132, -10.077], [1.634, 4.633, -10.066], [3.214, 1.796, -10.072], [4.781, 4.593, -10.056], [6.348, 1.864, -10.057], [3.136, 7.372, -10.046], [4.816, 10.15, -10.044], [6.368, 7.31, -10.038], [3.188, 1.834, -8.104], [1.608, 4.599, -8.099], [6.38, 1.857, -8.095], [1.596, 10.13, -8.093], [4.797, 10.121, -8.085], [6.361, 7.351, -8.08], [4.78, 4.597, -8.08], [3.182, 7.373, -8.085], [1.582, 8.29, -7.47], [3.191, 11.038, -7.468], [0.011, 0.009, -7.468], [0.002, 5.508, -7.465], [3.195, 5.527, -7.463], [4.778, 2.762, -7.464], [1.602, 2.763, -7.466], [4.778, 8.283, -7.455], [0.002, 0.005, -5.505], [3.19, 11.045, -5.506], [1.597, 2.762, -5.506], [6.38, 5.519, -5.503], [4.782, 2.76, -5.504], [3.189, 5.526, -5.502], [1.59, 8.286, -5.505], [4.781, 8.285, -5.498], [4.785, 10.128, -4.877], [1.594, 10.126, -4.878], [6.378, 1.844, -4.876], [4.783, 4.602, -4.877], [3.189, 1.84, -4.876], [1.597, 4.603, -4.875], [6.376, 7.362, -4.877], [3.185, 7.366, -4.876], [4.783, 10.125, -2.917], [1.594, 10.125, -2.917], [6.377, 1.841, -2.917], [4.783, 4.602, -2.917], [3.188, 1.841, -2.917], [1.594, 4.602, -2.917], [6.377, 7.363, -2.917], [3.188, 7.363, -2.917], [0.0, 0.0, -2.277], [3.188, 11.045, -2.277], [1.594, 2.761, -2.277], [6.377, 5.522, -2.277], [4.783, 2.761, -2.277], [3.188, 5.522, -2.277], [1.594, 8.284, -2.277], [4.783, 8.284, -2.277], [0.0, 0.0, -0.32], [3.188, 11.045, -0.32], [1.594, 2.761, -0.32], [6.377, 5.522, -0.32], [4.783, 2.761, -0.32], [3.188, 5.522, -0.32], [1.594, 8.284, -0.32], [4.783, 8.284, -0.32], [4.783, 10.125, 0.32], [1.594, 10.125, 0.32], [6.377, 1.841, 0.32], [4.783, 4.602, 0.32], [3.188, 1.841, 0.32], [1.594, 4.602, 0.32], [6.377, 7.363, 0.32], [3.188, 7.363, 0.32], [4.783, 10.125, 2.277], [1.594, 10.125, 2.277], [6.377, 1.841, 2.277], [4.783, 4.602, 2.277], [3.188, 1.841, 2.277], [1.594, 4.602, 2.277], [6.377, 7.363, 2.277], [3.188, 7.363, 2.277], [0.0, 0.0, 2.917], [3.188, 11.045, 2.917], [1.594, 2.761, 2.917], [6.377, 5.522, 2.917], [4.783, 2.761, 2.917], [3.188, 5.522, 2.917], [1.594, 8.284, 2.917], [4.783, 8.284, 2.917], [-0.006, 0.003, 4.874], [3.18, 11.048, 4.876], [1.59, 2.763, 4.875], [6.374, 5.525, 4.873], [4.782, 2.762, 4.877], [3.186, 5.522, 4.878], [1.589, 8.288, 4.872], [4.782, 8.288, 4.877], [4.776, 10.133, 5.506], [1.584, 10.127, 5.51], [6.375, 1.84, 5.512], [4.785, 4.603, 5.509], [3.184, 1.845, 5.506], [1.587, 4.603, 5.508], [6.377, 7.362, 5.507], [3.182, 7.368, 5.494], [3.178, 7.371, 7.445], [1.58, 4.603, 7.465], [1.572, 10.125, 7.469], [3.182, 1.847, 7.464], [4.789, 4.601, 7.47], [-0.001, 1.835, 7.469], [4.764, 10.137, 7.467], [0.001, 7.359, 7.468], [4.775, 8.286, 8.056], [3.183, 5.528, 8.068], [3.159, 0.009, 8.094], [4.783, 2.754, 8.102], [-0.003, 5.525, 8.127], [1.588, 2.763, 8.11], [1.593, 8.287, 8.108], [6.36, 0.001, 8.124], [3.184, 5.538, 9.997], [4.777, 8.29, 10.008], [3.121, 0.02, 10.059], [4.791, 2.753, 10.059], [1.582, 2.772, 10.068], [1.6, 8.285, 10.07], [6.333, 11.039, 10.09], [-0.006, 5.539, 10.126], [4.72, 10.133, 10.686], [4.728, 4.585, 10.72], [-0.009, 7.404, 10.716], [1.619, 4.63, 10.72], [3.213, 7.351, 10.743], [3.17, 1.865, 10.787], [0.011, 1.83, 10.79], [1.542, 10.117, 10.798], [4.747, 8.456, 12.756], [3.27, 10.891, 12.824], [4.743, 2.233, 12.911], [2.445, 3.855, 12.964], [4.827, 5.385, 13.066], [2.364, 6.892, 13.062], [1.031, 1.44, 13.177], [0.996, 9.338, 13.204], [5.611, 10.922, 13.664], [0.111, 3.77, 13.77], [6.398, 7.049, 13.918], [3.107, 8.953, 14.533], [3.077, 1.765, 14.649], [3.086, 5.357, 14.857], [5.526, 9.104, 15.642], [5.537, 1.677, 15.682], [1.717, 10.877, 15.636], [5.588, 5.397, 15.816], [1.592, 3.499, 15.791], [1.629, 7.276, 15.809], [4.109, 10.912, 16.715], [4.145, 3.513, 16.768], [4.147, 7.262, 16.772], [0.913, 9.112, 17.459], [0.93, 1.643, 17.463], [0.975, 5.381, 17.532], [4.827, 9.084, 18.497], [4.829, 1.699, 18.517], [4.839, 5.358, 18.55], [2.397, 10.898, 18.52], [2.378, 3.511, 18.548], [2.379, 7.257, 18.55], [6.298, 10.907, 19.56], [6.278, 3.526, 19.629], [6.27, 7.235, 19.573], [3.068, 9.069, 20.298], [3.103, 1.691, 20.323], [3.09, 5.377, 20.314], [5.546, 9.056, 21.32], [5.587, 1.662, 21.336], [5.583, 5.422, 21.335], [1.615, 10.929, 21.388], [1.678, 3.54, 21.362], [1.62, 7.186, 21.374], [4.063, 10.862, 22.418], [4.237, 3.536, 22.434], [4.07, 7.265, 22.419], [0.898, 9.066, 23.087], [0.899, 1.763, 23.221], [0.906, 5.311, 23.213]]}}], "notes_on_the_results": {"notes": ["the search could add or remove atoms at the chemical potentials given, as if from a reservoir, and the interface energy includes what that gained; had the two crystals been their only source, with pure elements left over, the same cells would give 1.67 J/m², or less if those elements reacted in turn"]}, "run_times": ["structure search with the learned potential PET-MAD, 2 runs (104 to 212 atoms): 408 to 1,248 s each on 16 vCPUs (AMD EPYC).", "r²SCAN relaxation in our DFT code, 2 runs (104 to 212 atoms): 83 to 249 s each on 16 vCPUs (AMD EPYC).", "r²SCAN single point in our DFT code (104 atoms): 336 s on 16 vCPUs (AMD EPYC).", "r²SCAN single point in our DFT code (212 atoms): 333 s on 16 vCPUs (AMD EPYC)."]}